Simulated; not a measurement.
{"formula": "C13H14O3S", "space_group": "P-1", "property": "electric field gradients and quadrupole couplings", "method": {"name": "r²SCAN+rVV10", "program": "dft", "known_error": "In our tests on 74 crystals, 83 quadrupole couplings of various elements lay typically 10% from the measured ones, and within 25% four times in five, though small ones can be far off."}, "notes": ["The gradients are for atoms at rest. Vzz is the tensor's principal value of largest size. A coupling is the size of eQVzz/h, for the isotope's tabulated quadrupole moment Q (Stone, IAEA, INDC(NDS)-0833, 2021). A site's number counts its element's sites in the structure's order.", "Our tests had no ²H. Where water or a CH₃, NH₃ or NH₄ group turns, a measured coupling is an average, and can be far smaller.", "The remaining notes are on the crystal's structure and ground state.", "In a crystal of molecules, the gap in r²SCAN+rVV10 was typically 35 to 45% narrower than by G₀W₀ in our tests."], "caution": "Some of these results are doubtful; see the notes after them.", "structure": {"cell": {"a": 7.021, "b": 9.432, "c": 9.96, "alpha": 112.93, "beta": 94.37, "gamma": 104.04}, "sites": [["C", "2i", 0.0898, 0.2319, 0.4132], ["C", "2i", 0.1186, 0.2839, 0.6822], ["C", "2i", 0.1421, 0.345, 0.5758], ["C", "2i", 0.1782, 0.39, 0.8317], ["C", "2i", 0.1809, 0.3721, 0.9687], ["C", "2i", 0.2217, 0.5119, 0.6209], ["C", "2i", 0.2585, 0.555, 0.8726], ["C", "2i", 0.2616, 0.5232, 0.0804], ["C", "2i", 0.2737, 0.198, 0.3495], ["C", "2i", 0.2806, 0.6203, 0.7702], ["C", "2i", 0.2671, 0.087, 0.9105], ["C", "2i", 0.3088, 0.5841, 0.243], ["C", "2i", 0.3734, 0.1099, 0.4149], ["H", "2i", -0.0168, 0.1183, 0.397], ["H", "2i", 0.0184, 0.2831, 0.3495], ["H", "2i", 0.0534, 0.1558, 0.6482], ["H", "2i", 0.2304, 0.1221, 0.2296], ["H", "2i", 0.2364, 0.5591, 0.5374], ["H", "2i", 0.2403, 0.6791, 0.2964], ["H", "2i", 0.1986, 0.961, 0.8867], ["H", "2i", 0.2518, 0.4855, 0.2743], ["H", "2i", 0.2954, 0.0972, 0.8081], ["H", "2i", 0.3401, 0.7486, 0.8024], ["H", "2i", 0.3845, 0.3086, 0.3629], ["H", "2i", 0.3817, 0.9341, 0.5497], ["H", "2i", 0.4073, 0.1352, 0.9897], ["H", "2i", 0.4708, 0.6336, 0.2833], ["O", "2i", 0.2857, 0.0258, 0.4727], ["O", "2i", 0.3076, 0.6366, 0.0242], ["O", "2i", 0.4376, 0.8718, 0.5972], ["S", "2i", 0.0878, 0.1921, 0.9857]], "relaxed_in": "r²SCAN+rVV10", "starting_structure": "a measured one from the Crystallography Open Database"}, "values": {"sites": {"C1": {"Vzz_1e21_V_per_m2": -0.96, "asymmetry": 0.88}, "C2": {"Vzz_1e21_V_per_m2": 2.52, "asymmetry": 0.11}, "C3": {"Vzz_1e21_V_per_m2": 2.5, "asymmetry": 0.31}, "C4": {"Vzz_1e21_V_per_m2": 2.2, "asymmetry": 0.42}, "C5": {"Vzz_1e21_V_per_m2": 1.33, "asymmetry": 0.76}, "C6": {"Vzz_1e21_V_per_m2": 2.35, "asymmetry": 0.09}, "C7": {"Vzz_1e21_V_per_m2": -3.46, "asymmetry": 0.67}, "C8": {"Vzz_1e21_V_per_m2": -3.58, "asymmetry": 0.52}, "C9": {"Vzz_1e21_V_per_m2": 0.91, "asymmetry": 0.53}, "C10": {"Vzz_1e21_V_per_m2": 2.19, "asymmetry": 0.23}, "C11": {"Vzz_1e21_V_per_m2": 2.63, "asymmetry": 0.04}, "C12": {"Vzz_1e21_V_per_m2": 1.0, "asymmetry": 0.19}, "C13": {"Vzz_1e21_V_per_m2": 4.19, "asymmetry": 0.84}, "H1": {"Vzz_1e21_V_per_m2": 2.76, "asymmetry": 0.03, "isotope": "2H", "quadrupole_coupling_size_MHz": 0.191, "highest_NQR_line_MHz": 0.145}, "H2": {"Vzz_1e21_V_per_m2": 2.72, "asymmetry": 0.02, "isotope": "2H", "quadrupole_coupling_size_MHz": 0.188, "highest_NQR_line_MHz": 0.142}, "H3": {"Vzz_1e21_V_per_m2": 2.87, "asymmetry": 0.07, "isotope": "2H", "quadrupole_coupling_size_MHz": 0.198, "highest_NQR_line_MHz": 0.152}, "H4": {"Vzz_1e21_V_per_m2": 2.67, "asymmetry": 0.04, "isotope": "2H", "quadrupole_coupling_size_MHz": 0.185, "highest_NQR_line_MHz": 0.14}, "H5": {"Vzz_1e21_V_per_m2": 2.86, "asymmetry": 0.07, "isotope": "2H", "quadrupole_coupling_size_MHz": 0.198, "highest_NQR_line_MHz": 0.152}, "H6": {"Vzz_1e21_V_per_m2": 2.76, "asymmetry": 0.03, "isotope": "2H", "quadrupole_coupling_size_MHz": 0.191, "highest_NQR_line_MHz": 0.145}, "H7": {"Vzz_1e21_V_per_m2": 2.8, "asymmetry": 0.04, "isotope": "2H", "quadrupole_coupling_size_MHz": 0.194, "highest_NQR_line_MHz": 0.147}, "H8": {"Vzz_1e21_V_per_m2": 2.83, "asymmetry": 0.04, "isotope": "2H", "quadrupole_coupling_size_MHz": 0.196, "highest_NQR_line_MHz": 0.149}, "H9": {"Vzz_1e21_V_per_m2": 2.83, "asymmetry": 0.03, "isotope": "2H", "quadrupole_coupling_size_MHz": 0.195, "highest_NQR_line_MHz": 0.148}, "H10": {"Vzz_1e21_V_per_m2": 2.91, "asymmetry": 0.05, "isotope": "2H", "quadrupole_coupling_size_MHz": 0.201, "highest_NQR_line_MHz": 0.154}, "H11": {"Vzz_1e21_V_per_m2": 2.71, "asymmetry": 0.05, "isotope": "2H", "quadrupole_coupling_size_MHz": 0.188, "highest_NQR_line_MHz": 0.143}, "H12": {"Vzz_1e21_V_per_m2": 2.31, "asymmetry": 0.16, "isotope": "2H", "quadrupole_coupling_size_MHz": 0.159, "highest_NQR_line_MHz": 0.126}, "H13": {"Vzz_1e21_V_per_m2": 2.86, "asymmetry": 0.03, "isotope": "2H", "quadrupole_coupling_size_MHz": 0.198, "highest_NQR_line_MHz": 0.15}, "H14": {"Vzz_1e21_V_per_m2": 2.72, "asymmetry": 0.03, "isotope": "2H", "quadrupole_coupling_size_MHz": 0.188, "highest_NQR_line_MHz": 0.143}, "O1": {"Vzz_1e21_V_per_m2": -13.3, "asymmetry": 0.32, "Vzz_axis": "at 87° to its shortest bond (to C)", "isotope": "17O", "quadrupole_coupling_size_MHz": 8.24, "highest_NQR_line_MHz": 2.42}, "O2": {"Vzz_1e21_V_per_m2": 14.4, "asymmetry": 0.36, "Vzz_axis": "at 36° to its shortest bond (to C)", "isotope": "17O", "quadrupole_coupling_size_MHz": 8.92, "highest_NQR_line_MHz": 2.61}, "O3": {"Vzz_1e21_V_per_m2": 12.1, "asymmetry": 0.19, "Vzz_axis": "at 47° to the line to its nearest atom, an H", "isotope": "17O", "quadrupole_coupling_size_MHz": 7.51, "highest_NQR_line_MHz": 2.24}, "S": {"Vzz_1e21_V_per_m2": -26.9, "asymmetry": 0.63, "isotope": "33S", "quadrupole_coupling_size_MHz": 45.2, "highest_NQR_line_MHz": 24.1}}}, "ground_state": {"method": "r²SCAN+rVV10", "program": "dft", "energy_above_hull_meV_per_atom": 151, "magnetic_order": "none"}, "notes_on_the_results": {"notes": ["By Löwdin's projections, O1's p orbital along the axis of Vzz holds 1.81 electrons, and the two across it 1.49 each on average; O2's p orbital along the axis of Vzz holds 1.27 electrons, and the two across it 1.68 each on average; O3's p orbital along the axis of Vzz holds 1.37 electrons, and the two across it 1.73 each on average. These counts move charge from anions to cations, so they compare only between sites with like neighbours, and to about 0.03 electron. In our tests such counts followed large changes of a gradient, but not always those of about 10%.", "Where the asymmetry is near 1, Vzz's sign and axis say little.", "The remaining notes are on the crystal's structure and ground state.", "Its volume ends 6% smaller than in the measured structure from which it began. The calculation leaves out thermal and zero-point expansion."]}, "run_times": {"this_property": ["r²SCAN+rVV10 single point with electric field gradients (62 atoms, 80 k-points): 33 s on 16 vCPUs (Intel Xeon).", "r²SCAN+rVV10 single point (62 atoms, 80 k-points): 59 s on 16 vCPUs (Intel Xeon).", "Together these used 25 vCPU-minutes."]}}